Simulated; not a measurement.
{"formula": "Rb3BiU3Se8", "space_group": "R-3m", "property": "Bader charges", "method": {"name": "r²SCAN+rVV10, with Bader's analysis of the density", "program": "our DFT code", "known_error": "In our tests on over 100 crystals, our DFT code's and VASP's mean charges of an element differed by 0.01 e in the median, and by about 0.3 e at most, in perchlorates, where our DFT code's match a calculation with all the electrons."}, "notes": ["Sites are numbered by element in the order of the structure's list, and are given only where an element's atoms differ by 0.05 e or more.", "A Bader charge is not an oxidation state: in a salt it's usually smaller, and in an alloy it also counts how the atoms share the space.", "Our own script averages the atoms' charges, and gives any maximum of the density on a bond between two like atoms of a non-metal or metalloid to those atoms.", "Electrons between the atoms, as in an electride, count as an atom's unless the density has a maximum there.", "The values leave out spin–orbit coupling.", "The remaining notes are on the crystal's structure and ground state.", "A partly filled 5f shell has several states in r²SCAN, and a calculation can end in one that is up to 0.1 eV per atom above the lowest, with another gap and another ranking of the magnetic orders.", "The ground state's moments on uranium are the spins alone, without the orbital moments that spin–orbit coupling brings. The real moments on uranium, and their order, may be quite different, or they may vanish.", "r²SCAN puts the filled 5f levels of uranium too high and the empty ones too low, which can close a gap, and then makes its magnetic order unreliable.", "r²SCAN+rVV10 can give a metal moments that are too large, or that the real one lacks, and can choose the wrong order."], "caution": "The crystal's structure or ground state is in some doubt; see the notes after the results.", "values": {"mean_charges_e": {"Rb": 0.8, "Bi": 1.15, "U": 1.89, "Se": -1.15}, "charges_of_unlike_sites_e": {"Se1": -1.25, "Se2": -1.12}, "mean_basin_volumes_Å3": {"Rb": 29.4, "Bi": 24.1, "U": 22.2, "Se": 38.4}}, "structure": {"cell": {"a": 8.511, "c": 23.91}, "sites": [["Rb", "9d", 0.5, 0, 0.5], ["Bi", "3a", 0, 0, 0], ["U", "9e", 0.5, 0, 0], ["Se", "6c", 0, 0, 0.2669], ["Se", "18h", 0.1638, 0.8362, 0.6003]], "relaxed_in": "r²SCAN+rVV10", "starting_structure": "a calculated one from the Alexandria database"}, "ground_state": {"method": "r²SCAN+rVV10", "program": "our DFT code", "energy_above_hull_meV_per_atom": 7, "magnetic_order": "ferromagnetic", "kind_of_order_is_decided_in_this_method": false}, "notes_on_the_results": {"notes": ["The basins leave out 3% of the cell, where the density is under 0.001 electrons per bohr³.", "The remaining notes are on the crystal's structure and ground state.", "The magnetic order is undecided, since the lowest states are too close to rank with confidence."]}, "run_times": {"this_property": ["Our DFT code, r²SCAN+rVV10 single point with Bader charges (15 atoms, 256 k-points, spin-polarised): 11 min on 16 vCPUs (Intel Xeon)."]}}